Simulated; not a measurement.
{"material": "amorphous Al₀.₅Zr₀.₅O₁.₂₇N₀.₃₂ on monolayer MoSe₂", "family": "amorphous insulators on monolayer channels", "design": {"channel": "MoSe2", "host": "Zr", "guest": "Al", "share": 0.5, "nitrogen": 0.2}, "what": "one cell of amorphous Al₀.₅Zr₀.₅O₁.₂₇N₀.₃₂", "formula": "Al22Zr22N14O56", "method": "Quenched from the melt with the learned potential PET-MAD, which also gave the vibrations, and relaxed with its cell in r²SCAN (our DFT code). The gap with vibrations is from one snapshot, so its difference from the gap at rest is noisy. A gap is at Γ. It passes over one filled level for every 20 anions, and up to as many empty ones that are spread over fewer than ten atoms. The optical permittivity is from r²SCAN in VASP.", "check_against_measurements": {"summary": "This method failed its check, against 20 barriers for holes by photoemission on MoS₂ and WS₂ of one or more layers. A change of insulator was 1.31 eV off (root mean square), where 0.5 was allowed and predicting no change gives 1.28. The values were 1.0 eV off, and the worst, one each of TiO₂ and ZnO, 2.5 eV. Three changes of channel on silica were 0.95 eV off, against 0.57. Six conduction edges by internal photoemission were from 0.4 eV too low to 1.4 eV too high. These figures are from before hydrogen was tethered to the anions in the melt. The channel's gap, which the barrier for electrons subtracts, is unchecked, as are the density, the permittivity and the bonds.", "properties": {}}, "caveats": ["By our own rule, a cell is partly crystallised if its cations' strongest Bragg peak is over half a perfect crystal's. Glassy ones have 0.15 to 0.4 of it, and some lie between.", "The hybrid's gaps of these glasses can miss those of real films by about 2 eV either way. Silica's is 9.9 eV against a measured 8.9 (Afanas'ev and Stesmans, 2000)."], "quench_ps": 13.8, "partly_crystallised": false, "density_g_cm3": 4.2, "optical_permittivity_zz": 4.049, "gap_ev": {"r2scan": 3.704, "hse06": 4.603, "dielectric_dependent_pbe0": 5.334, "dielectric_dependent_pbe0_with_vibrations": 4.992}, "cations": {"Al": {"anions_around": 4.364, "median_bond_angstrom": 1.828}, "Zr": {"anions_around": 6.273, "median_bond_angstrom": 2.16}}, "largest_force_left_ev_angstrom": 0.029, "structure_from_learned_potential": {"lattice_angstrom": [[11.379, 0.0, 0.0], [0.0, 11.379, 0.0], [0.0, 0.0, 11.379]], "sites_fractional": [["Zr", 0.9163, 0.1003, 0.775], ["Al", 0.9863, 0.7604, 0.0407], ["Al", 0.9798, 0.5866, 0.6053], ["Al", 0.7298, 0.4346, 0.5488], ["Zr", 0.7737, 0.9993, 0.0068], ["O", 0.4419, 0.105, 0.1574], ["O", 0.9285, 0.1784, 0.3766], ["N", 0.6531, 0.1493, 0.9967], ["Zr", 0.7748, 0.8909, 0.6933], ["O", 0.0728, 0.0746, 0.1431], ["O", 0.2428, 0.7296, 0.8555], ["O", 0.5807, 0.8796, 0.3689], ["Al", 0.3689, 0.493, 0.1045], ["O", 0.0757, 0.0213, 0.4429], ["O", 0.1081, 0.4996, 0.2033], ["O", 0.0669, 0.8543, 0.9485], ["O", 0.9329, 0.6217, 0.9938], ["O", 0.4529, 0.8009, 0.6774], ["O", 0.2141, 0.4845, 0.3882], ["Al", 0.3279, 0.7577, 0.5785], ["O", 0.8595, 0.0625, 0.5872], ["Zr", 0.1045, 0.8413, 0.7615], ["Al", 0.0796, 0.3976, 0.3159], ["Al", 0.7087, 0.2938, 0.0667], ["O", 0.5976, 0.4604, 0.628], ["O", 0.0921, 0.4712, 0.5864], ["Zr", 0.2779, 0.772, 0.0286], ["N", 0.1227, 0.6999, 0.1062], ["O", 0.4744, 0.9695, 0.8529], ["Al", 0.8424, 0.5618, 0.3749], ["O", 0.0777, 0.2847, 0.2066], ["Zr", 0.974, 0.328, 0.5323], ["Zr", 0.457, 0.3483, 0.676], ["O", 0.9473, 0.4083, 0.0456], ["O", 0.3765, 0.1599, 0.876], ["N", 0.685, 0.9758, 0.1705], ["N", 0.7361, 0.0491, 0.7853], ["Zr", 0.7159, 0.7601, 0.1365], ["O", 0.2502, 0.0142, 0.2952], ["Zr", 0.541, 0.7988, 0.8602], ["O", 0.8708, 0.8476, 0.092], ["Al", 0.5746, 0.4749, 0.9225], ["O", 0.716, 0.6247, 0.0416], ["Al", 0.9202, 0.7766, 0.3705], ["Zr", 0.216, 0.5652, 0.7824], ["N", 0.2886, 0.3934, 0.7429], ["O", 0.5338, 0.5967, 0.8296], ["O", 0.2862, 0.7194, 0.4015], ["N", 0.5455, 0.1942, 0.6629], ["Zr", 0.1767, 0.6474, 0.2721], ["Al", 0.4279, 0.2616, 0.1955], ["O", 0.8471, 0.9193, 0.3819], ["O", 0.7155, 0.4101, 0.9536], ["O", 0.8283, 0.216, 0.1451], ["O", 0.3655, 0.3738, 0.5162], ["O", 0.8352, 0.6872, 0.2668], ["Al", 0.0999, 0.9964, 0.0071], ["Zr", 0.6037, 0.483, 0.2361], ["O", 0.3334, 0.6294, 0.1822], ["O", 0.0747, 0.7949, 0.3368], ["O", 0.3778, 0.8522, 0.1979], ["O", 0.191, 0.8346, 0.5941], ["O", 0.5165, 0.4991, 0.0634], ["N", 0.9282, 0.4205, 0.3674], ["O", 0.585, 0.6669, 0.2386], ["Zr", 0.9924, 0.2262, 0.0537], ["O", 0.4278, 0.4325, 0.2672], ["O", 0.2649, 0.5126, 0.9747], ["Al", 0.3223, 0.0151, 0.8815], ["Zr", 0.5592, 0.1375, 0.8411], ["Al", 0.327, 0.3757, 0.3696], ["N", 0.3287, 0.6012, 0.6278], ["O", 0.7772, 0.286, 0.5273], ["N", 0.5994, 0.2736, 0.2017], ["O", 0.0648, 0.6634, 0.7138], ["O", 0.3078, 0.2414, 0.2997], ["O", 0.5072, 0.3463, 0.8547], ["Al", 0.5967, 0.112, 0.147], ["Zr", 0.0807, 0.5226, 0.0278], ["Al", 0.5296, 0.8635, 0.5241], ["Zr", 0.201, 0.8951, 0.4236], ["O", 0.197, 0.9885, 0.7977], ["N", 0.2631, 0.9636, 0.0252], ["O", 0.8683, 0.4699, 0.6169], ["Zr", 0.2949, 0.3148, 0.9098], ["N", 0.6997, 0.4742, 0.3932], ["O", 0.3519, 0.3353, 0.0819], ["O", 0.6935, 0.1141, 0.392], ["O", 0.6693, 0.7478, 0.7182], ["O", 0.0117, 0.2405, 0.6868], ["O", 0.4493, 0.7526, 0.9927], ["Al", 0.6997, 0.9701, 0.33], ["Al", 0.9225, 0.0418, 0.4478], ["Al", 0.8199, 0.506, 0.0316], ["Zr", 0.5307, 0.6285, 0.6526], ["N", 0.1328, 0.2467, 0.9348], ["O", 0.9494, 0.0523, 0.9591], ["O", 0.6447, 0.9516, 0.5755], ["O", 0.7618, 0.4304, 0.1676], ["N", 0.9423, 0.9132, 0.7426], ["N", 0.9111, 0.6663, 0.4844], ["O", 0.1207, 0.2872, 0.4327], ["Al", 0.2476, 0.4739, 0.5559], ["Al", 0.3351, 0.9955, 0.1661], ["O", 0.071, 0.4697, 0.8458], ["O", 0.5239, 0.7044, 0.4899], ["Al", 0.0354, 0.3199, 0.8233], ["Zr", 0.7925, 0.2917, 0.3141], ["Zr", 0.6851, 0.1302, 0.5725], ["Zr", 0.1307, 0.1496, 0.3066], ["O", 0.6842, 0.8547, 0.9525], ["Zr", 0.4528, 0.7525, 0.3173], ["O", 0.3816, 0.8887, 0.4814], ["O", 0.9042, 0.2522, 0.8797]]}, "structure_after_r2scan": {"lattice_angstrom": [[11.061, -0.189, -0.15], [-0.189, 11.537, -0.078], [-0.15, -0.078, 11.447]], "sites_fractional": [["Zr", 0.9324, 0.1211, 0.7568], ["Al", 0.9829, 0.756, 0.0323], ["Al", 0.9829, 0.5815, 0.5691], ["Al", 0.7237, 0.4319, 0.5375], ["Zr", 0.7832, 0.0024, 0.014], ["O", 0.4369, 0.1012, 0.1654], ["O", 0.9383, 0.1243, 0.3245], ["N", 0.6446, 0.1332, 0.9926], ["Zr", 0.7524, 0.8979, 0.7295], ["O", 0.0935, 0.0819, 0.1123], ["O", 0.3195, 0.7402, 0.8804], ["O", 0.5815, 0.8666, 0.3772], ["Al", 0.3686, 0.4876, 0.138], ["O", 0.098, 0.0355, 0.4599], ["O", 0.043, 0.514, 0.2099], ["O", 0.0465, 0.84, 0.9238], ["O", 0.9334, 0.6167, 0.9899], ["O", 0.4498, 0.7974, 0.6697], ["O", 0.2027, 0.474, 0.3489], ["Al", 0.3144, 0.7519, 0.5803], ["O", 0.9001, 0.1405, 0.5676], ["Zr", 0.0687, 0.8403, 0.7414], ["Al", 0.0661, 0.3903, 0.3037], ["Al", 0.6986, 0.276, 0.055], ["O", 0.6016, 0.4588, 0.6339], ["O", 0.0971, 0.471, 0.5723], ["Zr", 0.3016, 0.7553, 0.0616], ["N", 0.1243, 0.7041, 0.1092], ["O", 0.457, 0.9609, 0.8396], ["Al", 0.8524, 0.5189, 0.3383], ["O", 0.0917, 0.2874, 0.1941], ["Zr", 0.9788, 0.3199, 0.535], ["Zr", 0.4709, 0.3331, 0.6743], ["O", 0.9382, 0.4084, 0.034], ["O", 0.3649, 0.1434, 0.8927], ["N", 0.6862, 0.9684, 0.1682], ["N", 0.7434, 0.0859, 0.7533], ["Zr", 0.6838, 0.7642, 0.1225], ["O", 0.2434, 0.0102, 0.2917], ["Zr", 0.5154, 0.7958, 0.8584], ["O", 0.8544, 0.838, 0.0622], ["Al", 0.5901, 0.5252, 0.9559], ["O", 0.7028, 0.6314, 0.001], ["Al", 0.9155, 0.778, 0.3696], ["Zr", 0.2825, 0.5676, 0.8242], ["N", 0.3082, 0.3969, 0.7576], ["O", 0.497, 0.5854, 0.8407], ["O", 0.2664, 0.7111, 0.4213], ["N", 0.5286, 0.1728, 0.6472], ["Zr", 0.1415, 0.6452, 0.2903], ["Al", 0.4343, 0.2564, 0.2116], ["O", 0.8615, 0.9099, 0.4328], ["O", 0.7012, 0.4121, 0.9824], ["O", 0.8314, 0.2151, 0.1256], ["O", 0.3548, 0.3808, 0.5279], ["O", 0.7872, 0.7826, 0.2743], ["Al", 0.1014, 0.9836, 0.9805], ["Zr", 0.612, 0.4896, 0.2517], ["O", 0.3294, 0.6268, 0.2085], ["O", 0.0697, 0.8142, 0.3315], ["O", 0.3757, 0.8489, 0.2127], ["O", 0.1909, 0.8449, 0.6056], ["O", 0.5109, 0.504, 0.08], ["N", 0.9094, 0.3701, 0.359], ["O", 0.5767, 0.6644, 0.2389], ["Zr", 0.0022, 0.2294, 0.0394], ["O", 0.4329, 0.4272, 0.2844], ["O", 0.2783, 0.5269, 0.0077], ["Al", 0.3114, 0.9992, 0.8881], ["Zr", 0.5516, 0.1279, 0.8306], ["Al", 0.3136, 0.3736, 0.3797], ["N", 0.3221, 0.6059, 0.6477], ["O", 0.7346, 0.2829, 0.5046], ["N", 0.6137, 0.264, 0.2029], ["O", 0.0048, 0.6905, 0.6755], ["O", 0.3153, 0.2355, 0.3138], ["O", 0.5154, 0.3054, 0.8452], ["Al", 0.5915, 0.0958, 0.1424], ["Zr", 0.0812, 0.5187, 0.0317], ["Al", 0.5307, 0.855, 0.5276], ["Zr", 0.2025, 0.9026, 0.4277], ["O", 0.1621, 0.0035, 0.8284], ["N", 0.2647, 0.9361, 0.0282], ["O", 0.8719, 0.4644, 0.5955], ["Zr", 0.3203, 0.3049, 0.9235], ["N", 0.6975, 0.5021, 0.402], ["O", 0.3591, 0.3309, 0.097], ["O", 0.7131, 0.0808, 0.3932], ["O", 0.6524, 0.7341, 0.7345], ["O", 0.0487, 0.2688, 0.694], ["O", 0.5094, 0.7759, 0.031], ["Al", 0.7205, 0.9284, 0.3306], ["Al", 0.9402, 0.0422, 0.4556], ["Al", 0.8199, 0.5156, 0.0374], ["Zr", 0.5274, 0.6231, 0.653], ["N", 0.1434, 0.304, 0.9482], ["O", 0.9506, 0.0584, 0.9442], ["O", 0.6492, 0.94, 0.5891], ["O", 0.7876, 0.5244, 0.1903], ["N", 0.9276, 0.9374, 0.7087], ["N", 0.9559, 0.6296, 0.4132], ["O", 0.1138, 0.2811, 0.4241], ["Al", 0.2514, 0.4611, 0.609], ["Al", 0.3287, 0.9868, 0.1685], ["O", 0.1004, 0.5071, 0.8412], ["O", 0.5192, 0.6919, 0.4943], ["Al", 0.0521, 0.3534, 0.824], ["Zr", 0.7896, 0.2302, 0.3107], ["Zr", 0.686, 0.1237, 0.5753], ["Zr", 0.131, 0.146, 0.2944], ["O", 0.6848, 0.8947, 0.8991], ["Zr", 0.4435, 0.7386, 0.329], ["O", 0.3817, 0.8813, 0.4777], ["O", 0.9197, 0.2635, 0.8663]]}, "run_times": ["r²SCAN and HSE06 on the channel in our DFT code, 2 runs (3 to 12 atoms): 10 to 58 s each on 16 vCPUs (AMD EPYC).", "melt, quench and vibrations of the glass with PET-MAD, 6 runs (114 atoms): 2,313 to 2,635 s each on 4 vCPUs (AMD EPYC).", "r²SCAN relaxation of the glass in our DFT code, 6 runs (114 atoms): 119 to 658 s each on 16 vCPUs (AMD EPYC).", "levels of the glass in our DFT code, once with HSE06 and twice with dielectric-dependent PBE0, 6 runs (114 atoms): 182 to 425 s each on 16 vCPUs (AMD EPYC, Intel Xeon).", "melt and quench of the film with PET-MAD, 16 runs (146 atoms): 2,467 to 2,744 s each on 4 vCPUs (AMD EPYC).", "relaxation of the sheet on the film with PET-MAD and D3, 16 runs (182 atoms): 464 to 958 s each on 4 vCPUs (AMD EPYC).", "r²SCAN+rVV10 relaxation of the stack in our DFT code, 16 runs (182 atoms): 94 to 191 s each on 16 vCPUs (AMD EPYC, Intel Xeon)."]}